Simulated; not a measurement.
{"formula": "C9H11FN2O3", "space_group": "P-1", "property": "band gap under pressure", "method": {"name": "r²SCAN+rVV10, from cells of slightly less and more volume with the shape and atoms relaxed, at 0 K", "program": "dft", "known_error": "In our tests of r²SCAN on nine mostly stiff crystals without moments, the gap's dE/d ln V was on average 1.0 eV from the measured one and its dE/dP 7 meV per GPa, though a soft crystal's error per GPa can be many times that."}, "notes": ["Its molecules, chains or layers are only weakly bound to one another, so the modulus, and any slope per GPa, is rough.", "The remaining notes are on the crystal's structure and ground state.", "In a crystal of molecules, the gap in r²SCAN+rVV10 was typically 35 to 45% narrower than by G₀W₀ in our tests."], "caution": "Some of these results are doubtful; see the notes after them.", "values": {"gap_slope_with_pressure_meV_per_GPa": -57.0, "gap_slope_with_log_volume_eV": 0.72, "least_direct_gap_slope_with_log_volume_eV": 0.75, "hydrostatic_bulk_modulus_GPa": 12.7}, "structure": {"cell": {"a": 5.356, "b": 9.245, "c": 9.813, "alpha": 102.57, "beta": 99.07, "gamma": 105.8}, "sites": [["C", "2i", 0.0461, 0.428, 0.1858], ["C", "2i", 0.1473, 0.3438, 0.671], ["C", "2i", 0.1681, 0.5106, 0.3212], ["C", "2i", 0.171, 0.844, 0.6216], ["C", "2i", 0.1808, 0.5449, 0.8923], ["C", "2i", 0.2287, 0.7047, 0.5405], ["C", "2i", 0.2716, 0.0324, 0.864], ["C", "2i", 0.3832, 0.9334, 0.76], ["C", "2i", 0.3712, 0.9641, 0.2735], ["H", "2i", -0.0273, 0.8011, 0.6426], ["H", "2i", 0.1014, 0.9606, 0.8934], ["H", "2i", 0.148, 0.9206, 0.5531], ["H", "2i", 0.2066, 0.1156, 0.8156], ["H", "2i", 0.2194, 0.8989, 0.1751], ["H", "2i", 0.3402, 0.4929, 0.3803], ["H", "2i", 0.285, 0.0333, 0.346], ["H", "2i", 0.4175, 0.4055, 0.8636], ["H", "2i", 0.4246, 0.0996, 0.9612], ["H", "2i", 0.4278, 0.8795, 0.3238], ["H", "2i", 0.4408, 0.8483, 0.8092], ["O", "2i", 0.2442, 0.2515, 0.6103], ["O", "2i", 0.296, 0.6147, 0.0174], ["O", "2i", 0.3933, 0.6517, 0.5908], ["N", "2i", 0.0799, 0.6257, 0.3945], ["N", "2i", 0.2568, 0.4294, 0.8119], ["F", "2i", 0.1362, 0.3199, 0.1148]], "relaxed_in": "r²SCAN+rVV10", "starting_structure": "a measured one from the Crystallography Open Database"}, "ground_state": {"method": "r²SCAN+rVV10", "program": "dft", "energy_above_hull_meV_per_atom": 223, "band_gap_eV": 3.23, "magnetic_order": "none"}, "notes_on_the_results": {"notes": ["With 2% less and more volume (steps of 0.02 in ln V), and the shape and atoms relaxed, the pressure changes by +0.28 and −0.23 GPa, which is a bulk modulus of 12.7 GPa. Each 1% of volume changes a by 0.35%, b by 0.40% and c by 0.34%, and the angles too.", "The r²SCAN+rVV10 gap changes by −15 meV when squeezed and by +14 meV when stretched, so dE/d ln V is 0.72 eV and dE/dP is −57.0 meV per GPa.", "The least direct gap changes by −15 meV when squeezed and by +15 meV when stretched, so its dE/d ln V is 0.75 eV and its dE/dP is −59.0 meV per GPa.", "A slope of under 1 eV in the volume is within the method's error, so even its sign is unsure.", "The remaining notes are on the crystal's structure and ground state.", "Its volume ends 5% smaller than in the measured structure from which it began. The calculation leaves out thermal and zero-point expansion."]}, "run_times": {"this_property": ["r²SCAN+rVV10 relaxation in a fixed cell, 11 runs (52 atoms, 96 k-points): from 24 s (5 steps) to 99 s (10 steps) on 16 vCPUs, summing to 11 min.", "r²SCAN+rVV10 single point with band energies, 3 runs (52 atoms, 24 k-points): from 16 s (bands at 44 k-points) to 17 s (bands at 48 k-points) on 16 vCPUs (Intel Xeon), summing to 49 s.", "Together these used 3.2 vCPU-hours."]}}